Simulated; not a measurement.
{"formula": "Y2O3", "space_group": "Pnma", "property": "point defect", "of": {"defect": "La on Y's site", "site": ["Y", "4c", 0.1822, 0.25, 0.198]}, "method": {"name": "r²SCAN supercell at one k-point, searched from several starting structures in PBEsol, corrected for its size, and set against HSE06's band edges", "program": "VASP 6.6.1, with our DFT code for the band edges and the permittivity, and pydefect 0.10.1 for the correction", "known_error": "This sort of defect wasn't checked systematically, but donors' levels deeper than 0.1 eV were 0.4 eV from measured ones on average, and anion vacancies' 0.6 eV; formation energies were 0.5 eV off for Schottky and Frenkel pairs, nearly all in halides, and a like calculation of neutral oxygen vacancies was 0.8 eV off."}, "notes": ["Where La has a partly filled d or f shell, its levels are less sure, since r²SCAN misplaces such a shell.", "O₂ is taken as no richer than at 1000 K and 1 bar, and all else is at 0 K.", "An electron that might trap itself beside it wasn't sought. This La has no valence electron left to give once the defect's charge is 0, so at +2 the further holes are on the host's atoms. Only the nearest neighbours are listed, so longer bonds may be left out. HSE06 often makes so wide a gap too narrow, by a few tenths of an eV or, in the widest, by over 2 eV, so levels may lie further from one edge or both than is given, and one just inside the true gap may be missed. The edges' error also passes into the formation energies of charged states, and of those with a shallow or localised carrier.", "The remaining notes are on the crystal's structure and ground state.", "The gap in r²SCAN is typically 20 to 30% too narrow, by our tests."], "caution": "Some of these results are doubtful; see the notes after them.", "values": {"host_band_gap_eV": 4.28, "stable_charges": [0], "further_charges_may_be_stable": true, "transition_levels": [], "formation_energy_with_fermi_level_at_valence_band_top_eV": {"0": 0.55}, "formation_energy_with_fermi_level_in_mid_gap_eV": 0.55, "growth_for_these_energies": {"favours_the_defect": "most", "chemical_potentials_from_elements_at_0_K_eV": {"La": -7.73, "Y": -7.78}, "in_equilibrium_with": ["solid LaYO₃ from the Materials Project"]}}, "structure": {"cell": {"a": 5.975, "b": 3.315, "c": 12.926}, "sites": [["Y", "4c", 0.1822, 0.25, 0.198], ["Y", "4c", 0.2594, 0.25, 0.9492], ["O", "4c", 0.0255, 0.25, 0.3916], ["O", "4c", 0.1287, 0.25, 0.7806], ["O", "4c", 0.3614, 0.25, 0.5631]], "relaxed_in": "r²SCAN", "starting_structure": "a calculated one from the Materials Cloud three-dimensional crystals database, as copied in the data set Massive Atomic Diversity"}, "ground_state": {"method": "r²SCAN", "program": "our DFT code", "energy_above_hull_meV_per_atom": 101, "magnetic_order": "none"}, "notes_on_the_results": {"notes": ["Charges from +2 to −2 were calculated, in a supercell of 120 atoms whose images lie 11.6 Å apart. There, at one mean-value k-point, away from Γ, VASP relaxed 17 defect structures with PBEsol, and then, with r²SCAN, the best at each charge that the defect held. A relaxation stops, often at its first step in the second functional, once it is predicted to gain under 4 meV more in the first or 8 meV in the second, and that gain is counted. One that runs out of steps may have up to 50 meV left. The size correction (after Kumagai and Oba) uses a static permittivity of 20 to 31 by axis. Of two sites it is on the one that is lowest at a charge of 0, by 0.34 eV in PBEsol. Its other charges were started only there, and on another site its levels may differ.", "Aligned by the mean electrostatic potential, HSE06's valence-band top lies 0.76 eV below r²SCAN's, and its conduction-band bottom 0.21 eV above r²SCAN's, whose gap is 3.30 eV with the supercell's settings. Unless it is said below, a deep level stays put while those edges move, so its depth changes by that edge's shift.", "At a charge of 0, it has 8 O at 2.40 to 2.66 Å, where Y had 8 O at 2.27 to 2.67 Å. At a charge of +2, it has 8 O at 2.38 to 2.66 Å, where Y had 8 O at 2.27 to 2.67 Å, and two O have formed a bond of 1.52 Å. At a charge of +1 the defect has the localised hole. 59% of its orbital is on one O, with 16% in all on two more O nearby. The first O's 5 bonds to Y, of 2.33 to 2.42 Å, change by between −0.03 and +0.35 Å. The O moves 0.21 Å relative to those neighbours.", "Lower forms of this crystal don't count as competing phases. So where a listed phase is only such a form with defects in it, as judged by its atoms' distances to their neighbours, its energy is raised by this crystal's height above that form.", "The following capture's numbers are only for information, and aren't settled, since the energy of one of its two charges isn't. At a charge of +1 the defect can capture an electron from the conduction-band bottom, which frees 3.73 eV. The atoms then move, by 2.7 amu^½ Å in mass-weighted distance, and give 1.08 eV to phonons, so the emission peaks at 2.65 eV. Of that relaxation, 0.28 eV is the correction for the cell's size, mostly for the ions' polarisation beyond it. The motion and its forces are only those within the cell. By the forces that set off that motion, the phonons' mean energy is 50 meV, and so the Huang–Rhys factor is 22. That makes the band 0.55 eV wide at half its height in the cold, and 0.63 eV at 300 K. The two states' parabolas cross 1.6 eV up, which is the classical barrier to capture without light. Any error in HSE06's gap passes into these energies.", "A hole traps itself beside it by 0.55 eV, and in the perfect crystal by 0.57 eV, so the defect hardly binds it, and the energy and levels at a charge of +1 aren't counted. Whether a charge more positive than 0 is stable isn't known, since that turns on an energy that this method can't give.", "These numbers aren't settled, and are only for information. With the Fermi level at the valence-band top, the formation energy came out at −0.47 eV at a charge of +2 and 0.00 eV at +1. A localised carrier's energy is from an orbital of the distorted cell without it, and moves with its band edge from r²SCAN to HSE06. Counted from the valence-band top, the runs put the level (+2/+1) at 0.47 eV and the level (+1/0) at 0.55 eV.", "The remaining notes are on the crystal's structure and ground state.", "The crystal lies 101 meV per atom above another structure of this formula, a measured one (COD 1513300) in space group Ia-3."]}, "run_times": {"this_property": ["Our DFT code, r²SCAN single point (20 atoms, 36 k-points): 11 s on 4 vCPUs (AMD EPYC).", "Our DFT code, HSE06 single point with band energies (20 atoms, 24 k-points, bands at 2 k-points): 54 s on 16 vCPUs (AMD EPYC).", "Our DFT code, r²SCAN single point with band energies (20 atoms, 135 k-points, bands at 4 k-points): 18 s on 4 vCPUs (AMD EPYC).", "Our DFT code, r²SCAN DFPT Γ-point phonons, permittivity and Born charges with their ground state (20 atoms, 36 k-points, further k-points of its own for the field's response): 48 s on 16 vCPUs (AMD EPYC).", "pydefect, finite-size charge corrections, 22 runs: 2 to 6 s each on 4 vCPUs (AMD EPYC), summing to 65 s.", "Its runs, timed or not, include those on the perfect crystal, and any on an element, but not those behind its hull of competing phases."]}}